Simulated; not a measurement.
{"formula": "V2FePt", "space_group": "P4/mmm", "property": "orbital make-up of the electronic states", "method": {"name": "r²SCAN, with Löwdin's projections of the states", "program": "our DFT code", "known_error": "In our tests on 61 crystals, our DFT code and VASP agreed within 0.05 eV on a centre and 1 point on a share nine times in ten, but another choice of orbitals often changes a share by 10 to 60% of itself, and typically moves a centre by 0.1 eV, or by 0.3 for an early metal's d and 0.7 for a metal's p."}, "notes": ["Our DFT code projects the states on free atoms' orbitals, made orthogonal by Löwdin's method, and our own script averages over energy, so counts and shares are approximate.", "A shell's centre is the mean energy of the middle 80% of its filled states, over all its element's atoms, and its marks are the means around their 10% and 90% points. Its count includes its share of the bonds, so a formally empty shell has one too.", "Energies are from the Fermi level, and states are counted down to −12 eV, or −17 for V 3d. A shell may have gaps between its marks, so its centre is a mean and needn't be a level. Weight in a distant band can pull a mark far out, and the centre too.", "Densities of states are of both spins, and are converged to about 5%, except beside narrow peaks and in dips. Those at the Fermi level are averaged over about 0.1 eV, so beside a steep edge they take in its tail.", "The rest of the states lies in shells that aren't named, such as most elements' outer s, or in no orbital, as between the atoms. Most metals' empty p shells aren't projected on, so their neighbours' counts and shares take in part of that weight.", "These states are calculated without spin–orbit coupling, which would split Pt 5d.", "The remaining notes are on the crystal's structure and ground state.", "r²SCAN puts the magnetic metals Cr, Fe and Co too low in energy beside many of their compounds, so one that has been made can seem unstable, most of all where that element is among its competing phases.", "r²SCAN can give a metal moments that are too large, or that the real one lacks, and can choose the wrong order."], "values": {"filled_shells": {"V 3d": {"electrons_per_atom": 3.9, "centre_eV": -2.02, "lower_mark_eV": -5.0, "upper_mark_eV": -0.4}, "Fe 3d": {"electrons_per_atom": 6.7, "centre_eV": -2.82, "lower_mark_eV": -4.8, "upper_mark_eV": -0.8}, "Pt 5d": {"electrons_per_atom": 8.9, "centre_eV": -4.43, "lower_mark_eV": -5.6, "upper_mark_eV": -2.1}}, "states_at_the_fermi_level_per_eV_per_atom": 0.8, "mean_states_per_eV_per_atom_in_ranges_from_the_fermi_level": {"−1.5 to 0 eV": 1.03, "−0.3 to 0 eV": 0.81, "0 to 0.3 eV": 0.86, "0 to 1.5 eV": 1.13}, "shares_at_the_fermi_level_percent": {"V 3d": 65, "Fe 3d": 19, "Pt 5d": 8, "the rest": 8}, "states_at_the_fermi_level_per_eV_per_atom_of_its_element": {"V 3d": 1.05, "Fe 3d": 0.6, "Pt 5d": 0.25}}, "structure": {"cell": {"a": 3.814, "c": 3.763}, "sites": [["V", "2e", 0, 0.5, 0.5], ["Fe", "1a", 0, 0, 0], ["Pt", "1c", 0.5, 0.5, 0]], "relaxed_in": "r²SCAN", "starting_structure": "a calculated one from the Alexandria database"}, "ground_state": {"method": "r²SCAN", "program": "our DFT code", "energy_above_hull_meV_per_atom": 141, "magnetic_order": "ferrimagnetic"}, "notes_on_the_results": {"notes": ["Within 1.5 eV of the Fermi level the density of states, per eV and atom and averaged over about 0.1 eV, is highest (1.60) at the upper end of that range. Within 1.5 eV of the Fermi level it is lowest (0.80) at −0.15 eV."]}, "run_times": {"this_property": ["Our DFT code, r²SCAN single point with density of states (4 atoms, 810 k-points, 5,202-point k-mesh for the density of states, spin-polarised): 67 s on 4 vCPUs (Intel Xeon)."]}}